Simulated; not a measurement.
{"formula": "ScInO2Cl2", "space_group": "Pmm2", "property": "band gap", "method": {"name": "HSE06, without phonons or spin–orbit coupling, but for the values that name the coupling", "program": "dft", "known_error": "In our tests on crystals other than halides to which it gave 4 to 6 eV, HSE06 missed 14 measured band gaps by 0.4 eV on average, nearly always too narrow, and 28 edges of absorption by as much, either way."}, "notes": ["Coordinates of k are in the reciprocal axes of the conventional cell."], "structure": {"cell": {"a": 3.508, "b": 3.999, "c": 8.078}, "sites": [["Sc", "1a", 0, 0, 0], ["In", "1d", 0.5, 0.5, 0.2425], ["O", "1b", 0, 0.5, 0.0706], ["O", "1c", 0.5, 0, 0.1567], ["Cl", "1b", 0, 0.5, 0.4644], ["Cl", "1c", 0.5, 0, 0.777]], "relaxed_in": "r²SCAN+rVV10", "starting_structure": "a calculated one from the Open Quantum Materials Database"}, "values": {"band_gap_eV": 4.79, "gap_type": "indirect", "valence_top_at": "zone-boundary point k = (0.5, 0.5, 0)", "conduction_bottom_at": "Γ", "least_direct_gap_eV": 5.12, "least_direct_gap_at": "Γ", "band_gap_with_spin_orbit_eV": 4.79}, "ground_state": {"method": "r²SCAN+rVV10", "program": "dft", "energy_above_hull_meV_per_atom": 52, "band_gap_eV": 3.83, "magnetic_order": "none"}, "notes_on_the_results": {"notes": ["Spin–orbit coupling doesn't change the gap in r²SCAN on this structure, and so is taken not to change HSE06's."]}, "run_times": {"this_property": ["HSE06 single point with band energies (6 atoms, 64 k-points, bands at 1 k-point): 12 s on 16 vCPUs (Intel Xeon).", "r²SCAN single point, 2 runs (6 atoms): 8 s (80 k-points) and 17 s (336 k-points) on 4 vCPUs (Intel Xeon).", "r²SCAN single point with band energies, 3 runs (6 atoms, 80 k-points): from 9 s (bands at 7 k-points) to 20 s (bands at 111 k-points) on 4 vCPUs (Intel Xeon), summing to 39 s.", "r²SCAN+SOC single point with band energies (6 atoms, 80 k-points, with a search for the band edges over many further k-points): 15 s on 16 vCPUs (Intel Xeon).", "Together these used 11 vCPU-minutes.", "Of these, the runs added for a study of the band edges with spin–orbit coupling (methods run: r²SCAN, r²SCAN+SOC) used 8.3 vCPU-minutes.", "A calculation may also rest on runs that weren't added for it."]}}